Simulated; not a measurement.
{"formula": "YVSe4", "space_group": "P-1", "property": "lattice thermal conductivity", "of": {"temperature_K": 600}, "method": {"name": "the phonons' Boltzmann equation with three-phonon, four-phonon and isotope scattering, and wave-like tunnelling between branches, on forces from r²SCAN+rVV10", "program": "The DFT code, phono3py 4.13 and FourPhonon 1.3, with our own scripts for the force constants", "known_error": "In our test of r²SCAN+rVV10 near 300 K on 14 crystals of layers or chains, and none of molecules, it was typically a factor of 1.4 from the measured value, and mostly too high."}, "notes": ["The crystal is taken as perfectly ordered, and any mixing of its elements on one kind of site, as in a solid solution, would usually lower the conductivity, and greatly if their masses differ widely.", "The conductivity is a mean over directions, for the perfect lattice as it is at 0 K, whether or not that survives to this temperature.", "The force constants were fitted to the forces in 142 randomly displaced supercells, with Born charges found by perturbation theory with r²SCAN.", "Across weak bonds the value is the least sure: in three layered crystals, other random supercells moved it by 11 to 24%, and the ratio of the best direction to the worst by up to 37%.", "The strongest bonds set the cubic forces' share, which says little of a loosely held atom.", "The carriers' medians are weighted by the heat that each mode carries, and that of the free path needn't be the product of the other two. These medians follow whichever modes still carry the heat, so more scattering can raise them.", "The carriers' speed along a direction is only its part that way, and the figures that name no direction are of the mean.", "Branches are counted from the lowest at each wavevector.", "The phonons' mesh has 729 wavevectors, and a listed mode's share of the heat is that of all its equivalent wavevectors together. The modes nearest Γ also stand for the longer waves that the mesh misses, so their shares, and those of the lowest frequencies, depend on the mesh.", "Tunnelling between branches is in the conductivity, and is left out of the shares of the heat and of the medians.", "An element's sites are numbered in the order in which the structure lists them.", "Wavevectors q are in the reciprocal axes of the conventional cell.", "The remaining notes are on the crystal's structure and ground state.", "The gap in r²SCAN+rVV10 is typically 20 to 30% too narrow, by our tests."], "caution": "Some of these results are doubtful; see the notes after them.", "structure": {"cell": {"a": 6.688, "b": 6.987, "c": 7.163, "alpha": 85.69, "beta": 90.3, "gamma": 81.68}, "sites": [["Y", "2i", 0.2033, 0.1986, 0.0611], ["V", "2i", 0.2982, 0.7641, 0.8056], ["Se", "2i", 0.0749, 0.038, 0.7288], ["Se", "2i", 0.1039, 0.5242, 0.7706], ["Se", "2i", 0.4006, 0.7784, 0.1067], ["Se", "2i", 0.4362, 0.2524, 0.3828]], "relaxed_in": "r²SCAN+rVV10", "starting_structure": "a calculated one from the Open Quantum Materials Database"}, "values": {"conductivity_W_per_m_K": 0.81, "conductivity_by_axis_W_per_m_K": {"a": 1.1, "b": 0.87, "c": 0.41}, "principal_conductivities_W_per_m_K": [0.4, 0.86, 1.2], "isotopically_pure_conductivity_W_per_m_K": 0.82, "conductivity_in_100_nm_grains_W_per_m_K": 0.66, "conductivity_by_axis_within_one_100_nm_grain_W_per_m_K": {"a": 0.94, "b": 0.72, "c": 0.31}, "frequency_below_which_heat_is_carried_in_100_nm_grains_cm-1": {"50%": 27, "90%": 87}, "percent_of_heat_by_the_lowest_three_branches_in_100_nm_grains": 78, "lattice_thermal_diffusivity_mm2_per_s": 0.55, "isochoric_heat_capacity_MJ_per_m3_K": 1.48, "heat_carriers": {"median_free_path_nm": 18, "median_speed_km_per_s": 1.5, "median_lifetime_ps": 10, "percent_of_heat_capacity_that_carries_half_the_heat": 0.8}, "heat_carriers_along_the_best_direction": {"median_speed_km_per_s": 1.3, "median_lifetime_ps": 9.5, "percent_of_heat_capacity_that_carries_half_the_heat": 0.57}, "heat_carriers_along_the_worst_direction": {"median_speed_km_per_s": 1.0, "median_lifetime_ps": 16, "percent_of_heat_capacity_that_carries_half_the_heat": 0.19}, "frequency_below_which_heat_is_carried_cm-1": {"50%": 24, "90%": 76}, "percent_of_heat_by_frequency_cm-1": {"0 to 20": 39, "20 to 40": 40, "40 to 60": 7, "60 to 80": 4, "80 to 100": 4, "100 to 120": 2, "over 120": 3}, "percent_of_heat_by_branch": {"1": 27, "2": 30, "3": 27, "4": 2, "5": 2, "6": 1, "7 to 36": 12}, "modes_that_carry_the_most_heat": [{"branch": 3, "at": "q = (1/9, 0, 0)", "equivalent_wavevectors": 2, "frequency_cm-1": 20, "speed_km_per_s": 3.4, "lifetime_ps": 28, "percent_of_heat": 3.1}, {"branch": 3, "at": "q = (0, 1/9, 0)", "equivalent_wavevectors": 2, "frequency_cm-1": 17, "speed_km_per_s": 2.9, "lifetime_ps": 24, "percent_of_heat": 1.9}, {"branch": 3, "at": "q = (1/9, 0, −1/9)", "equivalent_wavevectors": 2, "frequency_cm-1": 22, "speed_km_per_s": 3.2, "lifetime_ps": 19, "percent_of_heat": 1.6}, {"branch": 2, "at": "q = (0, 1/9, 0)", "equivalent_wavevectors": 2, "frequency_cm-1": 9, "speed_km_per_s": 1.7, "lifetime_ps": 58, "percent_of_heat": 1.5}, {"branch": 1, "at": "q = (0, 0, 1/9)", "equivalent_wavevectors": 2, "frequency_cm-1": 5, "speed_km_per_s": 1.4, "lifetime_ps": 84, "percent_of_heat": 1.5}, {"branch": 3, "at": "q = (0, 0, 1/9)", "equivalent_wavevectors": 2, "frequency_cm-1": 13, "speed_km_per_s": 2.5, "lifetime_ps": 28, "percent_of_heat": 1.5}, {"branch": 3, "at": "q = (1/9, 0, 1/9)", "equivalent_wavevectors": 2, "frequency_cm-1": 21, "speed_km_per_s": 2.7, "lifetime_ps": 22, "percent_of_heat": 1.3}, {"branch": 2, "at": "q = (1/9, 1/9, 0)", "equivalent_wavevectors": 2, "frequency_cm-1": 15, "speed_km_per_s": 2.1, "lifetime_ps": 32, "percent_of_heat": 1.2}], "heat_capacity_weighted_anharmonic_linewidth_percent_of_frequency": 4.8, "cubic_forces_at_classical_thermal_displacements_percent_of_harmonic": 25, "four_phonon_percent_of_heat_carrying_phonons_scattering": 14, "tunnelling_percent_of_conductivity": 16}, "ground_state": {"method": "r²SCAN+rVV10", "program": "dft", "energy_above_hull_meV_per_atom": 119, "magnetic_order": "none"}, "notes_on_the_results": {"notes": ["The direction of the lowest principal value lies 4° from the normal to a and b.", "The conductivity would be 16% higher without four-phonon scattering, and 1% lower in the relaxation-time approximation.", "Our own correction for the longest sound waves, which phono3py's mesh samples poorly, gives 11% of the conductivity.", "The grains' walls are taken to scatter every phonon. The conductivity in grains includes 0.13 W/(m K) of tunnelling, which was calculated again with the walls' scattering added to the modes' widths. The values by axis within one grain include tunnelling.", "Tunnelling isn't calculated again for the mean values without four-phonon scattering and with one isotope of each element, but is held at 0.13 W/(m K).", "By the fitted force constants, the lowest optical mode at Γ is 55 cm⁻¹, with 92% of its kinetic energy on Se (67% on Se4 and 12% on Se1); and the lowest mode of the waves that double the cell, at q = (0, 0, 1/2), is 16 cm⁻¹, with 67% of its kinetic energy on Se (19% on Se2 and 18% on Se3), 22% on Y and 11% on V. Under 40 cm⁻¹ the fit can be off by tens of cm⁻¹, and can hide a weak instability. A mode can be low because its atoms are heavy, so these shares needn't show which atom is held most loosely.", "At 600 K its phonons are strongly damped. Heat then also shifts their frequencies, which is left out, and can change the value by a third or more.", "A separate calculation of its harmonic spectrum, by frozen waves, found no imaginary mode at its own wavevectors."]}, "run_times": {"this_property": ["Drawing of randomly displaced supercells: 2 s on 4 vCPUs (AMD EPYC).", "r²SCAN+rVV10 single point, 146 runs: from 8 s (36 atoms, 6 k-points) to 52 s (60 atoms, 12 k-points) on 16 vCPUs (Intel Xeon), summing to 53 min.", "r²SCAN DFPT permittivity and Born charges with their ground state (12 atoms, 90 k-points, further k-points of its own for the field's response): 49 s on 16 vCPUs (Intel Xeon).", "phono3py and FourPhonon, phonon Boltzmann transport with three-phonon scattering and randomly sampled four-phonon processes, after a fit of force constants to given forces (12 atoms, 729 three-phonon q-points): 9.4 min on 16 vCPUs (AMD EPYC).", "Together these used 17 vCPU-hours."]}}